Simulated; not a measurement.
{"formula": "CeAu2Cl6", "space_group": "C2/c", "property": "magnetic ground state among collinear orders", "method": {"name": "r²SCAN+rVV10", "program": "dft", "known_error": "On compounds of Ce, Yb and the actinides in our tests, it told rightly whether a magnet has a net moment or is an antiferromagnet in 29 of 41, and gave moments to 30 of 43 that have no magnetic order. Its competing phases and elements may have used any of our builds. Put on one zero, their energies agreed within 0.13 meV per atom in nine of ten, but about one magnetic run in fifty ended in another state."}, "notes": ["The moments are spins alone, and a site's is that within a sphere whose radius is about 0.4 of its atom's shortest bond.", "The values with spin–orbit coupling rest on a further run, with no atom moved and the spins started along c. All the others leave it out.", "The polarisation is averaged over about 0.1 eV.", "r²SCAN leaves the 4f electron of trivalent Ce at the Fermi level, which can make an insulator a metal. A partly filled 4f shell has several states in r²SCAN, and a calculation can end in one that is up to 0.1 eV per atom above the lowest.", "Without a U, r²SCAN+rVV10 can turn an insulating oxide or halide with moments into a metal.", "r²SCAN+rVV10 can give a metal moments that are too large, or that the real one lacks, and can choose the wrong order."], "caution": "Some of these results are doubtful; see the notes after them.", "values": {"magnetic_order": "ferromagnetic", "kind_of_order_is_decided_in_this_method": false, "net_moment_μB_per_formula_unit": 0.12, "magnetisation_T": 0.006, "site_moments_μB": {"Ce": [0.29, 0.0]}, "spin_polarisation_at_fermi_level_percent": 55, "with_spin_orbit": {"sizes_of_spin_moments_μB": {"Ce": {"from": 0.01, "to": 0.28}}, "net_spin_moment_μB_per_formula_unit": 0.11}, "without_it_on_the_same_k_points": {"sizes_of_spin_moments_μB": {"Ce": {"from": 0.0, "to": 0.29}}, "net_spin_moment_μB_per_formula_unit": 0.12}, "list_of_orders": [{"order": "parallel spins", "energy_meV_per_magnetic_atom": -1.9}, {"order": "parallel spins (0.1 μB on Ce)", "energy_meV_per_magnetic_atom": 0}, {"order": "no moments", "energy_meV_per_magnetic_atom": 0.8}]}, "structure": {"cell": {"a": 12.54, "b": 12.039, "c": 6.526, "beta": 100.47}, "sites": [["Ce", "4e", 0, 0.1129, 0.25], ["Au", "8f", 0.1186, 0.4996, 0.3253], ["Cl", "8f", 0.119, 0.0635, 0.6276], ["Cl", "8f", 0.1297, 0.2375, 0.1048], ["Cl", "8f", 0.1269, 0.3648, 0.5794]], "relaxed_in": "r²SCAN+rVV10", "starting_structure": "a calculated one from the Alexandria database"}, "ground_state": {"method": "r²SCAN+rVV10", "program": "dft", "energy_above_hull_meV_per_atom": 92}, "notes_on_the_results": {"notes": ["By their coarse meshes of k-points, the list's energies can be several meV off.", "The crystal's relaxation moved far from the starting structure.", "The magnetic order is undecided, since the lowest states are too close to rank with confidence. The values are for one of them.", "This is the lowest state found from 12 collinear starts. The list's distances and energies, per magnetic atom, are from rougher runs with fewer k-points, on the structure relaxed from parallel spins. With the two compared states relaxed and with the full k-points, the best other state lies 3.4 meV per magnetic atom higher. The atoms that count as magnetic here are half of the Ce.", "In its magnetic order, a distortion shifts atoms by up to 0.04 Å, which is averaged out in the structure that is given. Before that averaging, half of Ce has 6 Cl (2 at 2.52, 2 at 2.69 and 2 at 2.77 Å) and half has 6 Cl (2 at 2.53, 2 at 2.72 and 2 at 2.82 Å).", "It isn't a half-metal: the minority spin has a gap of 0.15 eV, but the bands that touch have opposite spins.", "Spin–orbit coupling takes the ground state's density of states at the Fermi level from 0.47 to 0.78 per eV per atom. So large a change may come from a sharp peak, and is then unreliable."]}}